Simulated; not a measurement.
{"formula": "Cs2KIrCl6", "space_group": "Fm-3m", "property": "effective masses", "method": {"name": "r²SCAN+rVV10 without spin–orbit coupling or phonons, as the bare bands' conductivity masses, averaged over each edge's carriers at 300 K", "program": "The DFT code and BoltzTraP2 26.3.1"}, "notes": ["The distance to the next band is the least at one k-point, among the states within 0.1 eV of the edge.", "Spin–orbit coupling on its heavy atoms can change the masses markedly.", "Spin–orbit coupling splits a degenerate valence top, and in our tests on nine cubic crystals made the holes' density-of-states mass 1.8 times lighter.", "The remaining notes are on the crystal's structure and ground state.", "In our tests on compounds of Rh, Ir, Pd, Pt or Au with oxygen or a halogen, the gap in r²SCAN+rVV10 was typically 30 to 50% narrower than HSE06's, which may itself be too wide.", "With spin–orbit coupling a gap in r²SCAN+rVV10 is usually too narrow, so it needn't be nearer the real one than the gap without."], "caution": "Some of these results are doubtful; see the notes after them.", "structure": {"cell": {"a": 10.533}, "sites": [["Cs", "8c", 0.25, 0.25, 0.25], ["K", "4a", 0, 0, 0], ["Ir", "4b", 0.5, 0.5, 0.5], ["Cl", "24e", 0.2768, 0, 0]], "relaxed_in": "r²SCAN+rVV10", "starting_structure": "a calculated one from the Open Quantum Materials Database"}, "values": {"electron_mass_mₑ": 0.99, "electron_density_of_states_mass_mₑ": 2.0, "effective_density_of_conduction_states_at_300_K_per_cm3": 7.4e+19, "conduction_bottom_at": "X", "distance_to_the_next_conduction_band_eV": 0.32, "hole_mass_mₑ": 4.5, "hole_density_of_states_mass_mₑ": 15, "effective_density_of_valence_states_at_300_K_per_cm3": 1.5e+21, "valence_top_at": "X", "distance_to_the_next_valence_band_eV": 0.0}, "ground_state": {"method": "r²SCAN+rVV10", "program": "dft", "energy_above_hull_meV_per_atom": 0, "magnetic_order": "none"}, "notes_on_the_results": {"notes": ["Two bands meet at the valence top, to within 5 meV."], "on_the_method": {"known_error": "We have no test on bands as narrow as its holes', whose masses depend strongly on the functional, and whose real carriers often hop as small polarons."}}, "run_times": {"this_property": ["r²SCAN+rVV10 single point with band energies, 3 runs (10 atoms, 3×3×3 k-mesh): from 6 s (bands at 1 k-point) to 9 s (bands at 11 k-points) on 4 vCPUs (AMD EPYC), summing to 23 s.", "r²SCAN+rVV10 single point with band energies, 4 runs (10 atoms, 3×3×3 k-mesh): from 7 s (bands at 98 k-points) to 12 s (bands at 320 k-points) on 16 vCPUs (AMD EPYC), summing to 40 s.", "BoltzTraP2, band interpolation and Boltzmann transport (10 atoms, 5 bands, 179 irreducible k-points): 10 s on 4 vCPUs (Intel Xeon).", "Together these used 13 vCPU-minutes."]}}